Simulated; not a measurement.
{"formula": "Na3YSc2S6", "space_group": "C2/m", "property": "electric field gradients and quadrupole couplings", "method": {"name": "r²SCAN", "program": "dft", "known_error": "In our tests on 74 crystals, 83 quadrupole couplings of various elements lay typically 10% from the measured ones, and within 25% four times in five, though small ones can be far off."}, "notes": ["The gradients are for atoms at rest. Vzz is the tensor's principal value of largest size. A coupling is the size of eQVzz/h, for the isotope's tabulated quadrupole moment Q (Stone, IAEA, INDC(NDS)-0833, 2021). A site's number counts its element's sites in the structure's order.", "The remaining notes are on the crystal's structure and ground state.", "The gap in r²SCAN is typically 20 to 30% too narrow, by our tests."], "values": {"sites": {"Na1": {"Vzz_1e21_V_per_m2": -0.47, "asymmetry": 0.05, "Vzz_axis": "at 16° to its shortest bond (to S)", "isotope": "23Na", "quadrupole_coupling_size_MHz": 1.17, "highest_NQR_line_MHz": 0.587}, "Na2": {"Vzz_1e21_V_per_m2": -0.31, "asymmetry": 0.55, "Vzz_axis": "at 43° to its shortest bond (to S)", "isotope": "23Na", "quadrupole_coupling_size_MHz": 0.791, "highest_NQR_line_MHz": 0.416}, "Y": {"Vzz_1e21_V_per_m2": 2.04, "asymmetry": 0.1}, "Sc": {"Vzz_1e21_V_per_m2": 0.21, "asymmetry": 0.3, "isotope": "45Sc", "quadrupole_coupling_size_MHz": 1.13, "highest_NQR_line_MHz": 0.24}, "S1": {"Vzz_1e21_V_per_m2": -1.28, "asymmetry": 0.05, "isotope": "33S", "quadrupole_coupling_size_MHz": 2.15, "highest_NQR_line_MHz": 1.08}, "S2": {"Vzz_1e21_V_per_m2": -1.25, "asymmetry": 0.18, "isotope": "33S", "quadrupole_coupling_size_MHz": 2.1, "highest_NQR_line_MHz": 1.05}}}, "structure": {"cell": {"a": 6.64, "b": 11.504, "c": 6.951, "beta": 108.61}, "sites": [["Na", "2a", 0, 0, 0], ["Na", "4g", 0, 0.3347, 0], ["Y", "2d", 0, 0.5, 0.5], ["Sc", "4h", 0, 0.167, 0.5], ["S", "4i", 0.2278, 0, 0.7212], ["S", "8j", 0.2467, 0.327, 0.7205]], "relaxed_in": "r²SCAN", "starting_structure": "a calculated one from the Alexandria database"}, "ground_state": {"method": "r²SCAN", "program": "dft", "energy_above_hull_meV_per_atom": 8, "magnetic_order": "none"}, "run_times": {"this_property": ["r²SCAN single point with electric field gradients (12 atoms, 180 k-points): 24 s on 4 vCPUs (Intel Xeon)."]}}